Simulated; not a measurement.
{"formula": "CaAuBi2", "space_group": "P4/nmm", "property": "Bader charges", "method": {"name": "r²SCAN+rVV10, with Bader's analysis of the density", "program": "our DFT code", "known_error": "In our tests on over 100 crystals, our DFT code's and VASP's mean charges of an element differed by 0.01 e in the median, and by about 0.3 e at most, in perchlorates, where our DFT code's match a calculation with all the electrons."}, "notes": ["Sites are numbered by element in the order of the structure's list, and are given only where an element's atoms differ by 0.05 e or more.", "A Bader charge is not an oxidation state: in a salt it's usually smaller, and in an alloy it also counts how the atoms share the space.", "Our own script averages the atoms' charges, and gives any maximum of the density on a bond between two like atoms of a non-metal or metalloid to those atoms.", "Electrons between the atoms, as in an electride, count as an atom's unless the density has a maximum there.", "The values leave out spin–orbit coupling."], "structure": {"origin_choice": 2, "cell": {"a": 4.657, "c": 9.706}, "sites": [["Ca", "2c", 0.25, 0.25, 0.2289], ["Au", "2a", 0.75, 0.25, 0], ["Bi", "2b", 0.75, 0.25, 0.5], ["Bi", "2c", 0.25, 0.25, 0.8128]], "relaxed_in": "r²SCAN+rVV10", "starting_structure": "a calculated one from the Alexandria database"}, "values": {"mean_charges_e": {"Ca": 1.38, "Au": -0.76, "Bi": -0.31}, "charges_of_unlike_sites_e": {"Bi1": -0.47, "Bi2": -0.15}, "mean_basin_volumes_Å3": {"Ca": 14.3, "Au": 25.1, "Bi": 33.0}}, "ground_state": {"method": "r²SCAN+rVV10", "program": "our DFT code", "energy_above_hull_meV_per_atom": 92, "magnetic_order": "none"}, "run_times": {"this_property": ["Our DFT code, r²SCAN+rVV10 single point with Bader charges (8 atoms, 432 k-points): 26 s on 4 vCPUs (Intel Xeon)."]}}